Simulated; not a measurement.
{"material": "amorphous SiO₂/largely crystalline HfO₂ with an oxide layer of 75% Y and 25% Ge", "family": "dipole layers between amorphous silica and largely crystalline hafnia", "design": {"dopant": "Y", "codopant": "Ge", "share": 25}, "added_cations_1e14_per_cm2": {"Ge": 1.81, "Y": 5.44}, "method": "Learned potentials made this structure. NEP89 quenched the two films, and PET-MAD relaxed them, and then, with every mass set to 25 u, melted the middle of the stack at 5000 K, held it at 3200 K for 4.5 ps, cooled it to 1400 K in 9 ps and then to 100 K, and relaxed it. r²SCAN at 500 eV (PAW, Γ point, dipole correction) then relaxed it for up to 12 steps, towards 0.12 eV/Å. Atoms tagged 0 stayed where the potentials put them, and those tagged 2 moved as one body. The undoped stacks' and crystalline oxides' values were calculated beforehand in the DFT code, with the same PAW files. A threshold shift is the vacuum step of a blank, which is the same stack with a layer of HfO₂, less this stack's.", "check_against_measurements": "This method missed its check: for six elements, differences between mean shifts were 0.32 V off, where 0.25 was allowed and predicting no change gives 0.44. That supports a large change's direction, and not its size. The other quantities are unchecked. No measured shift was compared for Ge. Measured with Y alone, in other stacks: −0.14 V for 0.1 nm of its oxide, and −0.22 V for 0.7 nm (Zheng et al., IEEE Transactions on Electron Devices, 2022).", "limits": "There is no silicon channel, gate metal or fixed charge, and the layer was put at the interface by hand. The potentials have no explicit long-range electrostatics. PET-MAD's energies favour large dipoles more than r²SCAN's do, so it probably exaggerates differences between layers. The slab's free faces can set its gap. The melt's height is fixed by an assumed volume for each oxide, which the added thickness mostly repeats.", "note": "This is one small glass. Its step scatters from glass to glass by 0.6 to 1.2 V, depending on the layer, so only the mean of many is a prediction. A state's shares are as the DFT code divides it among the atoms, and another division would give other shares.", "zero_of_the_shifts": "The blank only adds HfO₂ to HfO₂, which should shift nothing, yet its vacuum step lies 0.26 ± 0.05 V from that of the stack with no layer, for an unknown cause. So the zero of these shifts is unsure by about that much, and those from the blank were mostly more negative than the measured ones.", "threshold_shift_of_all_cells_V": {"mean": -0.322, "standard_error": 0.075, "cells": 128, "mean_from_the_stack_with_no_layer": -0.057}, "r2SCAN": {"vacuum_step_hafnia_less_silica_eV": -0.531, "slab_gap_eV": 4.281, "highest_filled_state_shares": {"Si": 0.0, "O": 0.96, "Hf": 0.04, "Y": 0.0, "Ge": 0.0}, "lowest_empty_state_shares": {"Si": 0.01, "O": 0.49, "Hf": 0.47, "Y": 0.02, "Ge": 0.01}, "threshold_shift_V": -0.887, "largest_force_left_eV_per_angstrom": 0.072, "dopants": {"Ge": {"effective_coordination_number": 4.25, "oxygen_bond_angstrom": 1.787, "share_of_its_oxygens_on_Si": 0.25, "share_of_its_oxygens_on_Hf": 0.5}, "Y": {"effective_coordination_number": 5.32, "oxygen_bond_angstrom": 2.286, "share_of_its_oxygens_on_Si": 0.43, "share_of_its_oxygens_on_Hf": 0.64}}, "Si_O_Si_bridges": 41, "oxygens_on_one_Si": 14, "O_O_bonds": 0}, "structure_from_the_learned_potentials": {"cell_angstrom": [10.5, 10.5, 29.0], "elements": "Si O O Si Si Si Si O O Si Si O Si O O O O O O Si O O Si O O O O Si O Si O Si O O O O O O Si O O O Si O Si O Si Si O Si O Si Si O O Si O O O O O O O Si O Si O O O O O O O O O Hf Hf Hf O O O Hf O Hf O Hf O Hf Hf Hf O O O Hf O O Hf Hf O O Hf Hf O O O Hf O O Hf O O Hf O O O O O Hf Hf O O Hf O O Hf O O Hf Hf O O O O O O O O O O O Hf O O O Y O Y O O O Ge Y Y Y Y O O O O O O O O Ge O", "tags": "000110000011010101110110011001011111011101001111100011011110010010101010121212222212222122112112112121211122111211212122112212222111211211211122111111111111111111111", "positions_angstrom": [[0.76, 0.581, 5.733], [4.452, 4.374, 7.898], [8.65, 3.185, 6.622], [3.737, 3.718, 12.013], [9.895, 5.421, 10.03], [4.683, 7.5, 6.432], [5.706, 1.906, 5.825], [0.191, 9.733, 6.439], [2.17, 0.05, 5.08], [8.631, 1.666, 6.032], [6.174, 7.144, 10.412], [4.573, 7.155, 10.147], [9.533, 9.768, 7.582], [0.159, 5.255, 15.845], [4.379, 6.017, 5.819], [0.719, 5.084, 10.898], [1.183, 1.844, 6.658], [2.31, 10.425, 11.323], [8.644, 5.329, 11.012], [7.702, 0.729, 12.786], [5.341, 3.475, 5.56], [5.802, 10.222, 9.121], [7.888, 5.804, 12.383], [3.704, 10.429, 7.335], [3.813, 7.754, 7.788], [7.165, 9.863, 13.521], [10.156, 6.957, 9.475], [9.352, 4.511, 7.225], [2.787, 3.875, 5.922], [0.993, 5.039, 12.502], [4.206, 8.718, 5.442], [6.174, 3.477, 17.846], [10.288, 9.603, 9.035], [8.487, 7.196, 12.885], [3.092, 8.009, 12.296], [7.385, 0.578, 11.194], [7.197, 1.58, 5.282], [6.631, 8.608, 10.931], [3.239, 4.328, 8.99], [6.359, 6.193, 11.727], [8.646, 0.603, 7.275], [3.848, 3.937, 10.415], [1.56, 3.396, 6.869], [2.054, 3.38, 8.414], [3.267, 7.252, 9.19], [2.629, 4.778, 12.622], [0.453, 8.333, 9.809], [3.568, 0.877, 11.098], [2.049, 8.253, 9.528], [7.62, 7.162, 7.581], [9.89, 1.242, 5.039], [4.726, 0.668, 8.365], [6.182, 10.118, 10.693], [3.259, 2.126, 12.134], [8.622, 8.436, 7.578], [1.939, 9.076, 12.194], [7.041, 6.804, 9.077], [3.822, 1.323, 9.558], [5.003, 4.085, 12.857], [9.582, 4.357, 8.821], [0.354, 4.46, 6.59], [0.47, 8.63, 11.434], [4.675, 0.869, 5.105], [4.265, 4.461, 6.274], [1.348, 9.62, 13.601], [3.661, 10.243, 5.71], [2.598, 5.804, 9.066], [8.454, 5.859, 6.996], [0.766, 6.404, 13.325], [5.608, 1.663, 7.442], [7.886, 4.596, 13.432], [6.298, 7.531, 6.694], [4.706, 10.311, 15.336], [6.42, 1.557, 23.958], [5.357, 8.622, 20.342], [4.982, 1.556, 22.433], [3.995, 1.622, 17.024], [10.238, 5.051, 22.428], [6.095, 10.304, 22.146], [8.865, 5.05, 23.897], [3.569, 6.811, 21.953], [10.232, 1.555, 22.43], [6.739, 4.776, 17.035], [4.98, 8.557, 22.438], [3.567, 10.309, 21.95], [7.568, 10.304, 23.531], [8.827, 3.295, 21.945], [1.305, 6.877, 19.098], [7.57, 6.803, 23.531], [7.571, 3.3, 23.529], [7.484, 0.654, 19.541], [9.694, 5.069, 20.318], [3.609, 8.561, 23.91], [9.006, 4.918, 16.799], [1.388, 7.61, 17.245], [8.821, 6.805, 21.946], [9.18, 10.19, 19.737], [5.632, 0.034, 19.697], [1.168, 8.556, 23.958], [4.634, 5.038, 20.33], [2.318, 6.805, 23.535], [3.325, 3.55, 19.769], [6.104, 3.304, 22.137], [7.13, 3.337, 19.123], [9.953, 10.213, 17.865], [8.943, 3.242, 19.821], [0.854, 3.303, 22.138], [6.426, 5.052, 23.958], [9.324, 2.772, 14.023], [3.082, 7.721, 19.1], [4.569, 3.553, 18.151], [2.32, 3.303, 23.532], [0.309, 1.912, 15.189], [10.295, 8.346, 20.263], [0.847, 6.805, 22.145], [5.119, 7.19, 17.464], [0.845, 10.306, 22.144], [8.607, 6.852, 19.858], [2.316, 10.306, 23.534], [8.861, 8.555, 23.901], [2.338, 0.368, 16.449], [4.951, 6.848, 19.506], [3.611, 1.556, 23.907], [3.576, 3.302, 21.949], [1.01, 6.929, 15.299], [6.096, 6.806, 22.147], [1.174, 5.053, 23.958], [10.232, 8.556, 22.43], [4.987, 5.053, 22.434], [3.748, 2.45, 15.232], [4.746, 1.671, 20.318], [8.073, 8.629, 18.923], [8.817, 10.306, 21.944], [2.959, 7.282, 15.146], [9.785, 3.442, 18.018], [6.421, 8.554, 23.961], [10.06, 1.555, 20.177], [6.058, 2.235, 16.786], [1.168, 1.559, 23.959], [6.866, 6.23, 19.446], [8.903, 8.53, 17.016], [10.066, 8.353, 15.343], [3.614, 5.054, 23.903], [8.861, 1.55, 23.904], [9.568, 8.919, 13.306], [7.259, 2.064, 13.513], [2.194, 1.126, 14.397], [9.308, 0.761, 13.048], [2.459, 2.239, 18.379], [5.783, 7.819, 14.841], [6.138, 6.497, 16.182], [3.383, 8.714, 16.912], [6.045, 3.448, 14.731], [4.238, 6.558, 13.491], [0.58, 1.588, 17.377], [2.015, 5.048, 19.38], [4.901, 0.091, 11.58], [7.892, 6.789, 16.301], [8.433, 3.402, 15.634], [9.698, 6.591, 18.155], [4.624, 10.384, 18.027], [5.254, 5.441, 15.112], [0.236, 3.737, 13.053], [6.206, 9.524, 15.026], [7.495, 9.609, 16.203]]}, "structure_after_r2SCAN": {"cell_angstrom": [10.5, 10.5, 29.0], "elements": "Si O O Si Si Si Si O O Si Si O Si O O O O O O Si O O Si O O O O Si O Si O Si O O O O O O Si O O O Si O Si O Si Si O Si O Si Si O O Si O O O O O O O Si O Si O O O O O O O O O Hf Hf Hf O O O Hf O Hf O Hf O Hf Hf Hf O O O Hf O O Hf Hf O O Hf Hf O O O Hf O O Hf O O Hf O O O O O Hf Hf O O Hf O O Hf O O Hf Hf O O O O O O O O O O O Hf O O O Y O Y O O O Ge Y Y Y Y O O O O O O O O Ge O", "tags": "000110000011010101110110011001011111011101001111100011011110010010101010121212222212222122112112112121211122111211212122112212222111211211211122111111111111111111111", "positions_angstrom": [[0.76, 0.581, 5.733], [4.452, 4.374, 7.898], [8.65, 3.185, 6.622], [3.696, 3.688, 12.015], [9.867, 5.405, 10.045], [4.683, 7.5, 6.432], [5.706, 1.906, 5.825], [0.191, 9.733, 6.439], [2.17, 0.05, 5.08], [8.631, 1.666, 6.032], [6.148, 7.117, 10.402], [4.547, 7.138, 10.139], [9.533, 9.768, 7.582], [0.072, 5.172, 15.86], [4.379, 6.017, 5.819], [0.696, 5.074, 10.909], [1.183, 1.844, 6.658], [2.308, 10.376, 11.331], [8.618, 5.264, 11.021], [7.655, 0.674, 12.812], [5.341, 3.475, 5.56], [5.802, 10.221, 9.117], [7.841, 5.762, 12.374], [3.704, 10.429, 7.335], [3.813, 7.754, 7.788], [7.067, 9.82, 13.519], [10.11, 6.949, 9.498], [9.352, 4.511, 7.225], [2.787, 3.875, 5.922], [0.94, 4.992, 12.515], [4.206, 8.718, 5.442], [6.061, 3.407, 17.886], [10.276, 9.598, 9.038], [8.452, 7.162, 12.842], [3.058, 7.955, 12.305], [7.388, 0.533, 11.208], [7.197, 1.58, 5.282], [6.602, 8.58, 10.918], [3.235, 4.328, 8.989], [6.329, 6.147, 11.697], [8.646, 0.603, 7.275], [3.83, 3.948, 10.424], [1.56, 3.396, 6.869], [2.054, 3.38, 8.414], [3.248, 7.243, 9.179], [2.57, 4.712, 12.641], [0.427, 8.318, 9.815], [3.55, 0.847, 11.093], [2.019, 8.233, 9.508], [7.62, 7.162, 7.581], [9.89, 1.242, 5.039], [4.726, 0.668, 8.365], [6.175, 10.096, 10.691], [3.224, 2.099, 12.112], [8.622, 8.436, 7.578], [1.918, 9.036, 12.207], [7.028, 6.791, 9.068], [3.803, 1.305, 9.553], [4.949, 4.045, 12.88], [9.582, 4.357, 8.821], [0.354, 4.46, 6.59], [0.453, 8.604, 11.438], [4.675, 0.869, 5.105], [4.265, 4.461, 6.274], [1.317, 9.578, 13.608], [3.661, 10.243, 5.71], [2.579, 5.797, 9.04], [8.454, 5.859, 6.996], [0.714, 6.35, 13.346], [5.608, 1.663, 7.442], [7.814, 4.577, 13.447], [6.298, 7.531, 6.694], [4.618, 10.144, 15.379], [6.193, 1.513, 24.003], [5.17, 8.556, 20.381], [4.755, 1.512, 22.477], [3.877, 1.583, 17.056], [10.01, 5.007, 22.473], [5.867, 10.26, 22.19], [8.638, 5.006, 23.941], [3.341, 6.767, 21.998], [10.005, 1.511, 22.474], [6.65, 4.709, 17.097], [4.752, 8.513, 22.483], [3.339, 10.265, 21.994], [7.34, 10.26, 23.575], [8.599, 3.251, 21.99], [1.185, 6.805, 19.126], [7.343, 6.759, 23.575], [7.344, 3.256, 23.573], [7.258, 0.518, 19.571], [9.545, 5.02, 20.365], [3.382, 8.517, 23.955], [8.925, 4.863, 16.826], [1.26, 7.553, 17.264], [8.593, 6.761, 21.99], [8.986, 10.127, 19.76], [5.401, -0.024, 19.772], [0.941, 8.512, 24.002], [4.463, 4.992, 20.362], [2.09, 6.761, 23.579], [3.2, 3.479, 19.802], [5.876, 3.26, 22.182], [6.979, 3.224, 19.183], [9.814, 10.17, 17.902], [8.798, 3.203, 19.864], [0.626, 3.259, 22.182], [6.199, 5.008, 24.003], [9.246, 2.743, 14.042], [2.963, 7.639, 19.093], [4.454, 3.5, 18.182], [2.092, 3.259, 23.576], [0.212, 1.889, 15.221], [10.105, 8.311, 20.315], [0.619, 6.761, 22.189], [5.039, 7.148, 17.482], [0.617, 10.262, 22.188], [8.479, 6.797, 19.89], [2.088, 10.262, 23.579], [8.634, 8.511, 23.945], [2.224, 0.328, 16.463], [4.838, 6.782, 19.524], [3.383, 1.512, 23.951], [3.348, 3.258, 21.994], [0.947, 6.844, 15.336], [5.868, 6.762, 22.191], [0.946, 5.009, 24.002], [10.004, 8.512, 22.475], [4.759, 5.009, 22.478], [3.678, 2.346, 15.232], [4.527, 1.644, 20.35], [7.951, 8.538, 18.9], [8.59, 10.262, 21.988], [2.892, 7.218, 15.176], [9.639, 3.387, 18.062], [6.194, 8.51, 24.005], [9.849, 1.498, 20.223], [5.941, 2.175, 16.817], [0.941, 1.515, 24.004], [6.743, 6.16, 19.488], [8.834, 8.463, 17.03], [10.0, 8.257, 15.344], [3.387, 5.01, 23.947], [8.633, 1.506, 23.948], [9.542, 8.858, 13.32], [7.206, 2.024, 13.509], [2.084, 1.081, 14.427], [9.256, 0.694, 13.103], [2.324, 2.208, 18.379], [5.764, 7.698, 14.82], [6.053, 6.408, 16.222], [3.281, 8.667, 16.935], [5.969, 3.38, 14.75], [4.184, 6.511, 13.541], [0.45, 1.543, 17.406], [1.877, 4.988, 19.382], [4.889, 0.073, 11.57], [7.812, 6.712, 16.332], [8.336, 3.354, 15.645], [9.601, 6.511, 18.194], [4.446, 10.349, 18.075], [5.143, 5.348, 15.176], [0.166, 3.691, 13.048], [6.136, 9.415, 15.021], [7.447, 9.523, 16.171]]}, "run_times": ["melt and quench of 2 cells with the learned potential PET-MAD, 64 runs (165 atoms): 2,286 to 6,324 s each on 4 vCPUs (AMD EPYC, Intel Xeon).", "r²SCAN relaxation, 128 runs (165 atoms): 93 to 1,275 s each on 16 vCPUs (AMD EPYC, Intel Xeon).", "HSE06 single point, 4 runs (165 atoms): 415 to 929 s each on 16 vCPUs (AMD EPYC, Intel Xeon)."]}